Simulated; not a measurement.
{"defect": "a vacancy of O", "passivant": "2 F", "place": "0.9 Å into the amorphous SiO₂ from interface 1, the Si face, (0001), of 4H-SiC under SiO₂", "stack": "SiO₂ on the polar faces of 4H-SiC", "series": ["the passivants of one O vacancy (at O253, a vacancy of O) in a stack of SiO₂ on the polar faces of 4H-SiC, by the passivant", "2 F at the O vacancy of amorphous SiO₂ in a stack of SiO₂ on the polar faces of 4H-SiC, by its depth at interface 1, the Si face, (0001), of 4H-SiC under SiO₂"], "model": "The clean cell has 282 atoms and is 11.1 × 11.1 Å in the plane. It repeats 15 Å of 4H-SiC and 11 Å of amorphous SiO₂, with no vacuum. In the plane the 4H-SiC has r²SCAN's lattice constant (a = 3.078 Å). The film is one small, fully bonded network of about 2.2 g/cm³, which stands in for the glass. Interface 1 has 11 Si–O bonds to the film, with one C adatom on three Si. Interface 2 has eight C–Si and three C–O bonds to the film. The cell is one of 48 networks that were annealed by switching bonds under a model of springs, with eight H atoms on chosen sorts of site. The learned potential PET-MAD relaxed the lowest, and r²SCAN chose among eight for a low energy, a clean gap, a small field in the channel and a usual density. The cell was aged until 47 anneals and pushes with PET-MAD proposed nothing that r²SCAN put 0.01 eV lower. r²SCAN then relaxed its atoms and its period. A real interface has many local structures, and this is only one.", "method": "Plane-wave PAW DFT in our DFT code, with waves that fade out about a cutoff of 510 eV and end at 561, the one k-point (¼, ¼, ¼) and 0.01 eV of Gaussian smearing. The meta-GGA r²SCAN and the screened hybrid HSE06 each relaxed all the atoms, at a fixed lattice. The learned potential PET-MAD, which knows no charge, relaxed 48 starts of the bare defect and 54 with the passivant, and proposed their forms. Rough neutral single points, and then the relaxed states' orbitals, suggested which charges could be stable with the Fermi level between about -1.6 and 4.7 eV on HSE06's scale below. No charge past ±4 was tried, nor past ±2 in a cell that differs from the clean one only by an O atom or an added H. r²SCAN relaxed the likeliest forms, and any that were built by rule, with the charge +2, +1, 0, −1 or −2 when bare and +2, +1 or 0 with the passivant. In each charge that the bare defect or the passivated one held, it also relaxed any new form among the lowest two that another learned potential found from those forms and 32 or more distortions. For the bare and the passivated defect that search had two rounds, whose starts and forms are counted together, repeats included. The second had more and other distortions, and handed up to twice as many forms to r²SCAN. HSE06 relaxed the lowest of them, and further starts. Each charge's lowest state was then solved again with a free spin and a search for lower electronic states. A charge counts only if it stays at the defect, and its periodic images are removed by this study's own solution of Komsa and Pasquarello's model for layered dielectrics. The single points are only of the charges that HSE06 holds. So small a cell can't show a shallow level. A layer's band edges are calculated apart, in the same functional on a k-mesh, and lined up by the potential at its inner atoms. They are the bulk material's, and lack a thin layer's confinement, though a monolayer's are those of the lone sheet. A crystal's have r²SCAN's shift from spin–orbit coupling, which nothing else has, and a glass's lie in the tails of its bands. No energy has vibrations or temperature.", "known_errors": "Against 10 measured activation energies of H₂'s reaction with dangling bonds and of the H's loss, with zero-point terms, HSE06 was 0.35 eV off on average (16% of their size). That missed our marks, but beat predicting no change between like cases. The others' mean misses were: HISS 0.36 eV (17%), r²SCAN 0.39 eV (18%). At the Si and Ge of a channel, its barriers counted from H₂ in the gas were on average 0.33 eV too low (21%), and its energies to free an H atom 0.48 eV too high (18%). Some of the measured barriers count from H₂ dissolved in the oxide, which could move that first error by 0.1 eV (6%) either way. Those are all in Si, SiGe, SiC or SiO₂, and no other material's, passivant's or step's energy was checked. r²SCAN's anharmonic X–H stretches were on average 2.6% from 12 measured ones, some of them on free surfaces. That failed our check, as it did no better between like cases than predicting no change. Against 10 measured levels of dangling bonds at Si and SiC under SiO₂, HSE06 was 0.58 eV off on average (28% of the gap). That failed our check, as it did no better between like cases than predicting no change. On Si its +1/0 levels were on average 0.31 eV too low (28%), and its 0/−1 levels 0.13 eV too high (12%). On SiC those of a C adatom over a second-layer C, which may not be the measured centre, were 2.01 eV too high (62%). On the hollow site, which was tried afterwards, its +1/0 level was 0.43 eV too low (13%), and its 0/−1 level 0.92 eV too high (28%). Against 46 measured levels of main-group defects in bulk crystals, placed in the middle of such stacks' channels, HSE06 gave a value for 43, and was 0.13 eV off on average (7% of the gap). That missed our marks, but beat predicting no change between like cases. Against 24 measured levels of transition metals placed likewise, HSE06 was 0.18 eV off on average (13% of the gap). That passed our check. Against 9 measured levels in insulators, which are less surely assigned, HSE06 gave a value for 7, and was 0.54 eV off on average (8% of the insulator's calculated gap), mostly too low. That missed our marks, but beat predicting no change between like cases. Against 36 measured valence offsets at insulators, HSE06 was 0.73 eV off on average (36% of their size), mostly too low. That missed our marks, but beat predicting no change between like cases. HSE06's isotropic hyperfine couplings were a median of 22% from 9 measured ones. That missed our marks, but beat predicting no change between like cases. This stack's HSE06 barrier for holes from 4H-SiC into amorphous SiO₂, at its (0001) face, is 0.64 eV (23%) under the median of 4 laboratories' measurements, which span 1.1 eV. This stack's HSE06 barrier for electrons from the valence edge of 4H-SiC into amorphous SiO₂, at its (0001) face, is 0.72 eV (12%) under one laboratory's measurement. A 4×4 k-mesh moved r²SCAN's formation energies of seven defects by up to 0.03 eV (about 1%) in a stack on Si that is 12 Å wide, and a Si vacancy's by 0.18 eV (about 5%) in one of 11 Å. The search for forms had one round unless the method says two, and it can miss a lower one, above all in a glass. After one round, a harder search put some charge over 0.1 eV lower in r²SCAN in 18 of 70 random defects, by 0.55 eV on average (19% of those formation energies) and up to 1.3. After two, a third round did so in 8 of 50 others, by 0.47 eV on average (23% of those formation energies) and up to 1.0. A state with fewer than two unpaired electrons had our DFT code's light search for lower electronic states, and its standard one lowered none of 180 such states. In 139 defects, VASP's r²SCAN levels on the same structures differed by 0.02 eV on average (0.8% of the first layer's HSE06 gap). In 73 cases drawn at random, a wider search from another seed found a passivated form over 0.1 eV lower in r²SCAN for 21, by up to 3.44 eV (74% of its binding energy). In 69 cases, VASP's r²SCAN binding energy on the same structures differed by 0.03 eV on average (0.5%).", "notes": ["The lone interstitial: In HSE06's charge 0 it brings the new bond Si203–F283. In HSE06's charge −1 it brings the new bond Si203–F283. ", "Bare: The defect may have further levels in its own layer's wider gap, since a charge whose orbital lies in the bands of 4H-SiC can't be kept on it here.", "Bare: At a level outside the gap of 4H-SiC, one of the two charges would in time give its carrier to those bands. It stays at the defect here, since this thin cell's gap is wider or its own atoms hold it.", "With the passivant: Other charges were tried only in r²SCAN, which gave none that HSE06 took up. This cell can't show a shallow level.", "With the passivant: The defect may have further levels in its own layer's wider gap, since a charge whose orbital lies in the bands of 4H-SiC can't be kept on it here.", "With the passivant: In charge 0 it lies 2.2 Å into the amorphous SiO₂ from interface 1, the Si face, (0001), of 4H-SiC under SiO₂."], "conventions": "Edges, levels and orbitals count from each functional's own valence edge of 4H-SiC, where that layer comes nearest to the bare defect, though a lone interstitial inside that layer counts from the edge at its own place. A built-in field makes that edge vary with depth, which moves any energy that changes the charge. A binding energy is what it takes to remove the passivant, and a reaction energy is negative where passivation gives energy off. An energy at an edge or at mid-gap has the Fermi level there in 4H-SiC, and each defect in its lowest held charge. Atoms keep their numbers in the clean stack, added ones follow those, and z runs across the layers. Each near atom is at its periodic image nearest the defect, so a bond may cross the cell's edge. An IAO charge is an atom's charge in our DFT code's intrinsic atomic orbitals.", "band_edges_eV": {"HSE06": {"4H-SiC": {"valence": 0.0, "conduction": 3.13}, "amorphous SiO₂": {"valence": -2.22, "conduction": 5.25}}, "HISS": {"4H-SiC": {"valence": 0.0, "conduction": 3.67}, "amorphous SiO₂": {"valence": -2.59, "conduction": 5.95}}, "TASK": {"4H-SiC": {"valence": 0.0, "conduction": 2.96}, "amorphous SiO₂": {"valence": -2.06, "conduction": 6.44}}, "r²SCAN": {"4H-SiC": {"valence": 0.0, "conduction": 2.6}, "amorphous SiO₂": {"valence": -1.8, "conduction": 4.56}}, "G₀W₀ from HSE06, in the bulk crystal, on HSE06's scale, with no like correction to the defect's levels": {"known_error": "G₀W₀'s edges aren't shown to be better than the hybrids'. It has no vertex terms or vibrations, its gap of Si is 1.41 eV, or 26% over the 1.12 measured at room temperature, and a start from r²SCAN made seven crystals' gaps 6 to 15% narrower.", "4H-SiC": {"valence": -0.68, "conduction": 3.01}}}, "binding_energy_eV": {"against 2 free F atoms": {"with both in charge 0": {"HSE06": 9.15, "HISS": 9.5, "r²SCAN": 9.6}, "at the valence edge": {"HSE06": 8.46, "HISS": 8.15, "r²SCAN": 9.6}, "at mid-gap": {"HSE06": 9.15, "HISS": 9.5, "r²SCAN": 9.6}, "at the conduction edge": {"HSE06": 9.15, "HISS": 9.5, "r²SCAN": 9.6}}, "against 2 separate atoms of interstitial F, as found at one place 3.2 Å into the amorphous SiO₂": {"at the valence edge, where HSE06 gives that the charge 0": {"HSE06": 7.31, "r²SCAN": 7.36}, "at mid-gap, where HSE06 gives that the charge −1": {"HSE06": 5.2, "r²SCAN": 4.76}, "at the conduction edge, where HSE06 gives that the charge −1": {"HSE06": 2.07, "r²SCAN": 2.15}}}, "reaction_energy_at_mid-gap_eV": {"exchanging atoms with F₂ molecules": {"HSE06": -7.6, "HISS": -8.2, "r²SCAN": -7.89}, "from 2 HF, giving off H₂": {"HSE06": -1.79, "HISS": -2.12, "r²SCAN": -2.26}}, "effect on the gap of 4H-SiC": {"bare, it has a deep level in the gap; with the passivant, it is neutral across the gap": ["HSE06", "HISS"], "bare, it is neutral across the gap; with the passivant, it is neutral across the gap": ["r²SCAN"]}, "lowest_held_charges_as_the_Fermi_level_rises_through_that_gap": {"bare": {"HSE06": ["+2", "0"], "HISS": ["+2", "0"], "TASK": ["0"], "r²SCAN": ["0"]}, "passivated": {"HSE06": ["0"], "HISS": ["0"], "r²SCAN": ["0"]}}, "charge_transition_levels_eV": {"bare": {"+2/+1, which are never the lowest together in HSE06": {"HSE06": 0.94, "HISS": 1.29, "TASK": 0.19, "r²SCAN": 0.31}, "+2/0": {"HSE06": 0.35, "HISS": 0.67, "TASK": -0.18, "r²SCAN": -0.13}, "+1/0, which are never the lowest together in HSE06": {"HSE06": -0.25, "HISS": 0.06, "TASK": -0.55, "r²SCAN": -0.57}}, "passivated": "No deep level was found."}, "agreement_of_the_functionals": {"spread_of_the_binding_energy_at_mid-gap": "0.45 eV, or 5% of HSE06's binding energy", "all_give_the_reaction_with_the_elements_one_sign": true, "all_give_one_effect_on_the_gap": false}, "bare_at_mid-gap_in_HSE06": [{"charge": "0", "net_spin_moment_mu_B": 0, "atoms": [{"atom": "Si215", "bonds_angstrom": {"O278": 1.633, "O250": 1.647, "O232": 1.651, "Si169": 2.61}, "bond_angles_degrees": [104.5, 105.6, 106.5, 109.6, 111.3, 119.0], "iao_charge": 1.41, "iao_charge_in_the_clean_stack": 1.83}, {"atom": "Si169", "bonds_angstrom": {"C157": 1.93, "C162": 1.932, "C164": 1.94, "Si215": 2.61}, "bond_angles_degrees": [104.5, 106.1, 107.0, 109.1, 112.7, 117.1], "iao_charge": 0.72, "iao_charge_in_the_clean_stack": 1.29}], "distances_across_the_defect_angstrom": {"Si215–Si169": 2.61}, "new_bonds_angstrom": {"Si169–Si215": 2.61}, "largest_move_of_a_host_atom_angstrom": {"within 5 Å": 0.38, "beyond": 0.2}, "included_correction_for_periodic_images_eV": 0.0}], "passivated_in_HSE06": [{"charge": "0", "net_spin_moment_mu_B": 0, "atoms": [{"atom": "F283", "bonds_angstrom": {"Si215": 1.599}, "iao_charge": -0.55}, {"atom": "F284", "bonds_angstrom": {"Si169": 1.597}, "iao_charge": -0.52}, {"atom": "Si215", "bonds_angstrom": {"F283": 1.599, "O278": 1.609, "O250": 1.617, "O232": 1.622}, "bond_angles_degrees": [97.4, 104.9, 106.8, 110.3, 113.2, 122.0], "iao_charge": 1.86, "iao_charge_in_the_clean_stack": 1.83}, {"atom": "Si169", "bonds_angstrom": {"F284": 1.597, "C164": 1.872, "C157": 1.882, "C162": 1.882}, "bond_angles_degrees": [103.9, 105.6, 110.3, 110.3, 112.2, 114.1], "iao_charge": 1.34, "iao_charge_in_the_clean_stack": 1.29}], "distances_across_the_defect_angstrom": {"Si215–Si169": 4.19}, "new_bonds_angstrom": {"Si169–F284": 1.6, "Si215–F283": 1.6}, "largest_move_of_a_host_atom_angstrom": {"within 5 Å": 0.95, "beyond": 0.17}, "included_correction_for_periodic_images_eV": 0.0, "near_atoms_angstrom": {"Si215": [0.06, 0.23, 1.18], "F284": [-0.15, 0.05, -1.4], "O250": [-0.02, -1.32, 0.71], "O278": [1.21, 1.22, 0.64], "O232": [-1.38, 0.98, 1.17], "F283": [0.43, -0.03, 2.71], "Si169": [-0.15, -0.03, -3.0], "Si218": [-0.48, -2.54, 1.69], "O234": [2.81, -1.04, -1.35], "Si200": [2.44, 1.9, 1.48], "Si199": [-1.96, 1.82, 2.44], "O238": [-3.37, 0.56, -1.3], "O254": [-1.27, -1.91, 2.93], "C157": [0.28, 1.73, -3.53], "C164": [1.12, -1.28, -3.59], "C162": [-1.88, -0.57, -3.48], "O227": [2.27, 1.44, 3.0], "O272": [-1.8, 0.83, 3.69], "Si197": [-1.99, -0.77, 3.82], "Si192": [2.44, 0.86, 4.48], "O240": [1.04, 0.58, 5.29]}}], "higher_forms_with_the_passivant": {"charge 0": {"r²SCAN": [{"eV_higher": 0.09, "net_spin_moment_mu_B": 0, "new_bonds_angstrom": {"Si169–F284": 1.63, "Si215–F283": 1.58}}, {"eV_higher": 1.02, "net_spin_moment_mu_B": 0, "new_bonds_angstrom": {"Si169–F284": 1.76, "Si215–F284": 1.74, "Si218–F283": 1.71}}]}}, "charges_tried_and_not_held_with_the_passivant": {"r²SCAN": {"+2": "a hole lay in the stack's own filled states, wholly or in part", "+1": "a hole lay in the stack's own filled states, wholly or in part"}}, "run_times": ["r²SCAN relaxation in our DFT code, 35 runs (281 to 283 atoms): 48 to 1,543 s each on 16 vCPUs (AMD EPYC, AMD EPYC 9755, Intel Xeon, Intel Xeon 6975P-C).", "search of the defect's forms with the learned potential PET-MAD, 6 runs (281 to 283 atoms): 391 to 785 s each on 16 vCPUs (AMD EPYC, Intel Xeon).", "r²SCAN single point with a search for lower states in our DFT code, 6 runs (281 to 283 atoms): 100 to 334 s each on 16 vCPUs (AMD EPYC, AMD EPYC 9755, Intel Xeon, Intel Xeon 6975P-C).", "r²SCAN rough single points on the proposed forms in our DFT code, 15 runs (281 to 283 atoms): 26 to 210 s each on 16 vCPUs (AMD EPYC, Intel Xeon, Intel Xeon 6975P-C).", "relaxations with a learned potential, and not DFT, 10 runs (281 to 283 atoms): 6 to 19 s each on one shared H100.", "HSE06 relaxation in our DFT code, 4 runs (282 to 283 atoms): 221 to 4,913 s each on 16 vCPUs (AMD EPYC, Intel Xeon, Intel Xeon 6975P-C).", "HSE06 single point with a search for lower states in our DFT code, 4 runs (281 to 282 atoms): 27 to 32 s each on one H200.", "HSE06 relaxation in our DFT code, 3 runs (281 atoms): 19 to 22 s each on one H200.", "HISS single point with a search for lower states in our DFT code, 4 runs (281 to 282 atoms): 42 to 61 s each on one H200.", "TASK single point with a search for lower states in our DFT code, 4 runs (281 to 282 atoms): 84 to 176 s each on 16 vCPUs (AMD EPYC, Intel Xeon).", "r²SCAN relaxation in our DFT code (283 atoms): 11 s on one H100.", "HSE06 relaxation in our DFT code (283 atoms): 15 s on one H100.", "HSE06 single point with a search for lower states in our DFT code (283 atoms): 32 s on one H100.", "HISS single point with a search for lower states in our DFT code (283 atoms): 46 s on one H100.", "HSE06 single point with a search for lower states in our DFT code, 2 runs (283 atoms): 767 to 952 s each on 32 vCPUs (AMD EPYC, Intel Xeon)."]}